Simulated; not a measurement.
{"formula": "RbC4O3SF9", "space_group": "P2_1/c", "property": "spin–orbit splittings at the band edges", "method": {"name": "r²SCAN with spin–orbit coupling", "program": "dft", "known_error": "In our tests on 11 semiconductors with no atom heavier than tellurium, r²SCAN's split-off energies were typically 5% under the measured ones (in Carrier and Wei, arXiv:cond-mat/0403409), while its gaps are usually too narrow, and its spin splittings have had only one test against measurement (Sakano et al., arXiv:1205.3005)."}, "notes": ["The bands, and so the gap, were made self-consistent with spin–orbit coupling, with no atom moved.", "The crystal has an inversion, which with time reversal keeps every level twofold, so no band's spins are split.", "Coordinates of k are in the reciprocal axes of the conventional cell.", "The remaining notes are on the crystal's structure and ground state.", "The gap of a halide in r²SCAN+rVV10 is typically 25 to 35% too narrow, by our tests."], "structure": {"cell": {"a": 4.917, "b": 5.778, "c": 32.759, "beta": 94.52}, "sites": [["Rb", "4e", 0.0822, 0.4619, 0.2122], ["C", "4e", 0.302, 0.2111, 0.5398], ["C", "4e", 0.296, 0.0752, 0.0685], ["C", "4e", 0.3901, 0.1287, 0.114], ["C", "4e", 0.4687, 0.5894, 0.6399], ["O", "4e", 0.1848, 0.5388, 0.7042], ["O", "4e", 0.3852, 0.248, 0.7878], ["O", "4e", 0.3871, 0.6746, 0.2965], ["S", "4e", 0.4714, 0.5435, 0.6961], ["F", "4e", 0.0387, 0.5043, 0.5666], ["F", "4e", 0.178, 0.0315, 0.5559], ["F", "4e", 0.1714, 0.2365, 0.0039], ["F", "4e", 0.1823, 0.2388, 0.1306], ["F", "4e", 0.2887, 0.7614, 0.6298], ["F", "4e", 0.282, 0.1601, 0.8688], ["F", "4e", 0.3938, 0.7278, 0.8847], ["F", "4e", 0.4417, 0.6534, 0.9662], ["F", "4e", 0.4591, 0.5877, 0.5541]], "relaxed_in": "r²SCAN+rVV10", "starting_structure": "a measured one from the Crystallography Open Database"}, "values": {"r²SCAN_gap_without_the_coupling_eV": 6.31, "r²SCAN_gap_with_the_coupling_eV": 6.31, "valence_top_at": "zone-boundary point k = (0.5, 0, −0.5)", "conduction_bottom_at": "zone-boundary point k = (0, 0.5, 0.5)", "valence_spin_splitting_meV": 0, "valence_spin_splitting_coefficient_α_eV_Å": 0, "conduction_spin_splitting_meV": 0, "conduction_spin_splitting_coefficient_α_eV_Å": 0}, "ground_state": {"method": "r²SCAN+rVV10", "program": "dft", "energy_above_hull_meV_per_atom": 146, "magnetic_order": "none"}, "notes_on_the_results": {"notes": ["Without the coupling, neither edge is a threefold level that lies clear of the other bands, so no split-off energy is given.", "The remaining notes are on the crystal's structure and ground state.", "Its volume ends 5% smaller than in the measured structure from which it began. The calculation leaves out thermal and zero-point expansion."]}, "run_times": {"this_property": ["r²SCAN single point, 2 runs (72 atoms): 19 s (18 k-points) and 37 s (48 k-points) on 16 vCPUs (Intel Xeon).", "r²SCAN single point with band energies, 3 runs (72 atoms, 18 k-points): from 16 s (bands at 19 k-points) to 29 s (bands at 32 k-points) on 16 vCPUs (AMD EPYC), summing to 70 s.", "r²SCAN+SOC single point with band energies (72 atoms, 18 k-points, with a search for the band edges over many further k-points): 96 s on 16 vCPUs (Intel Xeon).", "Together these used 59 vCPU-minutes."]}}